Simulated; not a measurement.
{"film": "amorphous Ga–Zn oxide (Ga:Zn = 1:2)", "defect": "one added H", "series": "Added H atoms in amorphous Ga–Zn oxide (Ga:Zn = 1:2), from site to site", "method": "Plane-wave PAW DFT in our DFT code, at the one k-point (¼, ¼, ¼) and at the film's own fixed lattice. r²SCAN found the structures, with the middle of a smooth cutoff at 330 eV in the searches and then at 540 eV. HSE06, DD-PBE0 and HISS are single points at those structures, at 510 eV. DD-PBE0 has 1/ε∞ = 0.302 of exact exchange, by the film's calculated ε∞, and HISS is a double range-separated hybrid. An even number of electrons was relaxed without spin, and then tested for a lower magnetic state in r²SCAN, but in the hybrids only at saddles with a narrow gap. \"HSE06, relaxed\" is no single point, but has each structure converged again in HSE06. At each charge DFT relaxed starting structures about the site, and for a full shell that stayed there a learned potential proposed more. The lowest form at the site was taken, which needn't be the lowest in the cell. Where hops were searched, it then settled, step by step, into any lower minimum that it reaches with its electrons kept, either over less than 0.2 eV or, if that minimum is no hop away, by a way no higher than its lowest hop. Values are for the settled form unless they say otherwise. H was searched throughout one sphere, of radius 3.5 Å about an O, so its forms lie at different places. At +1 it's a hydroxyl. At −1 it was searched as H⁻ on metal, and separately as a hydroxyl beside two electrons that metals trap within 4.2 Å of the H, and a level takes the lower of those in each method unless it says otherwise. That second search mostly began by drawing two metals together as the O between them made way. It had no learned potential, hops or settling, so how fast its form arises is unknown, and charge 0 wasn't started from it. A formation energy has the Fermi level at the conduction edge, counts O from ½O₂ and H from ½H₂ at rest, and has Kumagai and Oba's correction for a charge's images. A level (q/q′) is the Fermi level at which those charges tie. Levels are counted from the same method's conduction edge in the perfect cell, with its atoms at rest, so a negative one is in the gap and a positive one in the band. That edge is at Γ, from a 2×2×2 mesh. Electrons that spread over more than a quarter of the atoms are the band's, and give no value. Atoms' shares and charges, lengths and harmonic wavenumbers are r²SCAN's. A free energy adds the ideal gas and three modes for each atom that comes or goes, and no other change in the film's vibrations or edges. To see whether the glass itself had relaxed, each full shell's form was undone, with any missing O put back in the best of up to 25 holes. A form one hop away wasn't, and may include such a gain. It's the end of one of the lowest few hops, and others may end lower. In, Ga and Zn count as bonded to O within 2.65, 2.35 and 2.5 Å, and to H within 2.45, 2.2 and 2.25. A bond to O is broken or made if it passes that by 0.15 Å on both sides. Coordinates are in Å from the O, the vacant site, the H or the middle of two H.", "film's_making": "The film is modelled by 7 cubic, periodic and stoichiometric cells of 156 atoms, with no surface and no hydrogen of their own. A learned potential cooled each from a melt, at 30 K/ps from 1,900 to 700 K, at no pressure. Most compositions were cooled more slowly, but those like this one then tend to crystallise. 1 more of this film's cells was dropped for beginning to crystallise. r²SCAN relaxed the cells to zero pressure, though a cube keeps a shear stress of about 1 GPa, and aged them: it put a vacancy (neutral, and +2) or a proton at each O, or a hydride beside each metal atom, relaxed, undid that and relaxed again, and kept any form that was over 0.04 eV lower with no O–O or metal–metal bond. A wider search can still find lower ones. A sputtered or ALD film isn't made so, and its structure may differ.", "known_errors": "At 34 sites r²SCAN's search was repeated with twice the effort and another seed. Of their 60 forms, 49 kept their energy within 0.05 eV. Seven came out lower, by up to 0.4 eV (about 30% of r²SCAN's gap), and four higher, by up to 0.75. Forms in five compositions were relaxed again in cells eight times as large, in r²SCAN at the lower cutoff and with no new search. Some bare vacancies then gave their electrons to the band, and fell by 0.4 to 1.5 eV (30% of r²SCAN's gap or more), so the small cell can hold forms that a film wouldn't. They were all three neutral ones whose filled level lay within 0.3 eV of the conduction edge, three of 13 from there to 0.7, and seven of nine at +1 within 0.6, but none of 13 deeper forms. With electrons kept at the defect, 39 levels moved by 0.05 eV (root mean square; 4% of that gap), and 81 formation energies by 0.06, but 20 others, in which more than five atoms move over 0.5 Å, by 0.18 (15%). At the same structures, 16 r²SCAN levels differed in VASP by 0.04 eV, and 40 formation energies by 0.07 (root mean squares; 3 and 5% of the gap). From each method's conduction edge, 29 levels lay on average 0.57 eV higher in r²SCAN than in the RPA with G₀W₀'s edge, and 0.40 higher in HSE06 (19 and 14% of G₀W₀'s gap). DD-PBE0's and HISS's differed from the RPA's by 2 and 5% of it (root mean squares), though their gaps are 17% wider. Those tests were made before the hydroxyl was searched at −1. With about twice the starts its energy stayed within 0.05 eV at 17 of 24 sites, fell at six, by up to 0.3 eV (about 25% of r²SCAN's gap), and rose at one, by 0.4. A site then also starts from the whole cell's other minima, which lowered about one in eight, by a median of 0.3 eV and up to 1.2. Others may be missed by as much. In cells eight times as large, 20 forms with two electrons trapped beside one H were relaxed again too. Five of the nine whose filled level lay over r²SCAN's conduction edge or within 0.3 eV of it gave them to the band, but none of 11 deeper ones. With their electrons kept, their levels moved by 0.05 eV (root mean square; 3% of r²SCAN's gap). With the hydroxyl, 13 r²SCAN levels differed in VASP by 0.02 eV (2% of the gap), and 11 lay on average 0.57 eV over the RPA's, HSE06's 0.36 over, DD-PBE0's 0.04 under and HISS's 0.06 over (19, 12, 1 and 2% of G₀W₀'s gap). The correction for images puts its whole charge at the H, which by a model of two point charges lowers its level by about 0.02 eV.", "lab_check": "We found no measured thermodynamic level or formation energy of this defect in an amorphous film, so those and their trends with composition are unchecked. r²SCAN and HSE06 make H a shallow donor in crystalline ZnO, In₂O₃ and β-Ga₂O₃, as H or muonium is observed to be, while DD-PBE0 and HISS put its (+1/−1) level 0.3 eV under β-Ga₂O₃'s conduction edge. In dense amorphous InGaZnO₄ each method makes the lowest H⁺ stabler than the lowest H⁻ up to the conduction edge, in all eight cells, and in HSE06 no neutral atom was stable at any of 58 sites, as measured carriers and muons imply. A hydroxyl beside two trapped electrons, which was searched after that check, is stabler than the cell's lowest H⁺ at the edge in one of them in DD-PBE0 and HISS, and in none in r²SCAN or HSE06. With no bar set, H⁻'s filled level there (at the 50 or so sites where it stood out from the valence band) was on average 27% shallower in HSE06 than a measured state that grows with H but may be OH's, and 3 to 6% deeper in HISS and DD-PBE0. Five of hydrogen's harmonic wavenumbers in crystalline ZnO and In₂O₃ were 5.3% from measured ones in r²SCAN (root mean square, with the stretches' anharmonicity taken out), which just misses our bar of 5%. HSE06's gap of amorphous InGaZnO₄ is 21% under measured ones, and DD-PBE0's and HISS's are 8 to 9% over.", "cell": {"atoms": "Ga24 Zn48 O84", "side_Å": 12.45, "film's_density_g/cm³": 5.14}, "site": "cell 2, site 131, an O that was chosen at random, apart from its cell's others", "cell's_gap_eV": {"r²SCAN": 1.56, "HSE06": 2.76, "DD-PBE0": 3.97, "HISS": 3.69, "HSE06, relaxed": 2.79}, "calculated_static_permittivity_in_the_correction": 10.6, "charges": [{"charge": "+1", "starting_structures": "59, of which 14 went to another place or bonding", "hydrogen_is": "a hydroxyl", "hydrogen": [{"nearest_O_Å": 1.003, "next_O_Å": 1.7, "between_those_O_Å": 2.69, "nearest_O's_metals": "Ga at 1.88 Å (4 O), Zn at 1.98 Å (4 O), Zn at 2.24 Å (5 O)", "Bader_charge_e": 0.63}], "from_the_chosen_site_Å": 2.68, "film's_change": {"furthest_move": "Zn by 0.68 Å", "move_over_0.5_Å": "1 Zn", "bonds_broken": "1 Zn–O", "bonds_made": "2 Zn–O"}, "atoms_within_3.5_Å_xyz": "H 0.00 0.00 0.00; O -0.51 0.01 0.87; O 0.78 0.19 -1.49; Ga 0.20 -1.33 1.99; Zn -2.45 0.02 0.49; Zn -0.13 2.18 1.27; Zn -1.02 0.11 -2.34; O 1.56 -1.98 0.97; Zn 2.13 -1.24 -1.39; O -1.31 2.56 -0.24; Ga 1.78 1.68 -1.92; O -0.89 -2.97 -0.47; O -2.80 0.07 -1.42; O 1.89 1.96 1.63", "H's_wavenumbers_cm⁻¹": [2987, 1194, 1002], "formation_energy_eV": {"r²SCAN": -0.5, "HSE06": -0.23, "DD-PBE0": 0.29, "HISS": 0.21, "HSE06, relaxed": -0.21}, "of_which_the_images'_correction_in_r²SCAN_eV": 0.14, "a_lower_form_one_hop_away": {"hop": "the proton moves to another O", "barrier_in_r²SCAN_eV": 0.63, "formation_energy_eV": {"r²SCAN": -0.74, "HSE06": -0.53, "DD-PBE0": 0.0, "HISS": -0.05, "HSE06, relaxed": -0.51}}, "to_add_for_a_free_energy_eV": {"for its H, against 0.05 bar of H₂": {"100 °C": 0.44, "250 °C": 0.57}}}, {"charge": "0", "searched_without": "any start from the hydroxyl beside trapped electrons, which with one electron may be a form too, and the lowest", "starting_structures": "2, of which 2 gave electrons to the conduction band", "no_form": "r²SCAN found none here, and the hybrids weren't tried."}, {"charge": "−1", "searched_as": "H⁻ on metal", "starting_structures": "45, of which 7 went to another place or bonding and 6 gave electrons to the conduction band", "hydrogen_is": "H on metal", "hydrogen": [{"nearest_O_Å": 2.463, "its_metals": "Zn at 1.64 Å (4 O), Zn at 1.79 Å (4 O)", "Bader_charge_e": -0.45}], "from_the_chosen_site_Å": 2.5, "film's_change": {"furthest_move": "O by 0.43 Å"}, "atoms_within_3.5_Å_xyz": "H 0.00 0.00 0.00; Zn -1.42 -0.83 0.00; Zn 1.59 -0.39 0.74; O 0.56 0.52 2.34; O -0.91 -1.68 -1.88; O 2.53 0.59 -0.66; O -0.12 1.54 -2.21; O 1.50 -2.25 -0.24; O -2.64 0.71 -0.60; Ga 1.57 1.80 -1.52; O -1.22 -1.86 1.81; Ga -1.57 2.12 -1.17; Ga 0.88 -2.19 -1.98; O -0.93 2.93 0.36; Zn -0.77 -0.13 -3.16; Ga -0.31 -0.93 3.12; Ga -0.12 2.25 2.56", "H's_wavenumbers_cm⁻¹": [1552, 899, 735], "highest_filled_Kohn–Sham_level_with_over_8%_on_H,_where_near_or_over_the_valence_edge_eV": {"r²SCAN": -0.9, "HSE06": -1.91, "DD-PBE0": -3.08, "HISS": -2.69, "HSE06, relaxed": -1.98}, "formation_energy_eV": {"r²SCAN": 1.0, "HSE06": 0.82, "DD-PBE0": 0.31, "HISS": 0.46, "HSE06, relaxed": 0.79}, "of_which_the_images'_correction_in_r²SCAN_eV": 0.13, "a_lower_form_one_hop_away": {"hop": "H moves among the metals", "barrier_in_r²SCAN_eV": 0.87, "formation_energy_eV": {"r²SCAN": 0.76, "HSE06": 0.53, "DD-PBE0": -0.02, "HISS": 0.01, "HSE06, relaxed": 0.51}}, "to_add_for_a_free_energy_eV": {"for its H, against 0.05 bar of H₂": {"100 °C": 0.31, "250 °C": 0.44}}}, {"charge": "−1", "searched_as": "a hydroxyl beside two trapped electrons", "starting_structures": "81, of which 16 gave electrons to the conduction band, 5 trapped their charge elsewhere in the film and 11 went to another place or bonding. The structure given was relaxed from a minimum of another search in this cell", "hydrogen_is": "a hydroxyl", "hydrogen": [{"nearest_O_Å": 1.006, "next_O_Å": 1.62, "between_those_O_Å": 2.6, "nearest_O's_metals": "Ga at 1.85 Å (4 O), Zn at 2.01 Å (4 O)", "Bader_charge_e": 0.64}], "trapped_electrons": {"of_the_highest_filled_level": "Ga with 3 O has 22% (and gains 0.78 e), Zn with 3 O has 19% (and gains 0.46 e)", "closest_of_those_metals": "Ga–Zn at 2.33 Å, against 3.25 in the perfect film"}, "from_the_chosen_site_Å": 2.87, "film's_change": {"furthest_move": "O by 2.11 Å", "move_over_0.5_Å": "10 O, 3 Zn and 3 Ga", "bonds_broken": "2 Ga–O and 4 Zn–O", "bonds_made": "1 Ga–O and 4 Zn–O"}, "atoms_within_3.5_Å_xyz": "H 0.00 0.00 0.00; O 0.27 0.16 -0.96; O -0.86 -0.16 1.37; Zn -1.53 -0.10 -1.80; Ga 1.37 1.63 -1.17; Zn -0.68 1.78 1.88; Ga -0.18 -1.44 2.44; O 1.22 -2.17 1.52; Zn -2.75 -0.18 1.15; O -1.78 2.49 0.42; O 2.55 2.01 0.17; O -3.25 -0.14 -0.79; O 1.06 2.01 2.59; O 0.41 3.16 -1.31; O -1.17 -3.26 0.07", "H's_wavenumbers_cm⁻¹": [2921, 1207, 916], "trapped_electrons'_Kohn–Sham_level_eV": {"r²SCAN": -0.94, "HSE06": -1.72, "DD-PBE0": -2.82, "HISS": -2.36, "HSE06, relaxed": -1.7}, "formation_energy_eV": {"r²SCAN": 0.48, "HSE06": 0.22, "DD-PBE0": -0.3, "HISS": -0.19, "HSE06, relaxed": 0.2}, "of_which_the_images'_correction_in_r²SCAN_eV": 0.04, "relaxed_at_+1,_in_r²SCAN_at_the_lower_cutoff": {"over_the_form_given_at_+1_eV": 1.04, "film's_furthest_atom_from_its_first_place_Å": 1.67}}], "level_(+1/−1)_from_the_conduction_edge_eV": {"r²SCAN": 0.49, "HSE06": 0.23, "DD-PBE0": -0.3, "HISS": -0.2, "HSE06, relaxed": 0.21}, "that_level_with_each_form_at_−1_eV": {"searched as H⁻ on metal": {"r²SCAN": 0.75, "HSE06": 0.53, "DD-PBE0": 0.01, "HISS": 0.13, "HSE06, relaxed": 0.5}, "searched as a hydroxyl beside two trapped electrons": {"r²SCAN": 0.49, "HSE06": 0.23, "DD-PBE0": -0.3, "HISS": -0.2, "HSE06, relaxed": 0.21}}, "that_level_with_the_lower_forms_one_hop_away_eV": {"r²SCAN": 0.61, "HSE06": 0.37, "DD-PBE0": -0.15, "HISS": -0.07, "HSE06, relaxed": 0.36}, "stable_charge_at_the_conduction_edge,_before_any_hop": {"r²SCAN": "+1", "HSE06": "+1", "DD-PBE0": "−1", "HISS": "−1", "HSE06, relaxed": "+1"}, "those_methods_agree_on_it": false, "notes": ["At charge +1, the film doesn't go back once the defect is undone, but in r²SCAN stays 0.06 eV over where it began.", "In the second form at −1, the film doesn't go back once the defect is undone, but in r²SCAN stays 0.57 eV over where it began."], "note_on_the_runs": "A run of rough relaxations has up to four, with the time of all and the steps of the longest.", "run_times": ["rough r²SCAN relaxations of a search, in our DFT code, 56 runs (156 to 157 atoms): 60 to 1,575 s each on 4 vCPUs (AMD EPYC, Intel Xeon).", "relaxations with a learned potential, and not DFT, 2 runs (157 atoms): 4 to 5 s each on one shared H100.", "r²SCAN relaxation and single point, in our DFT code, 6 runs (156 to 157 atoms): 124 to 597 s each on 8 vCPUs (AMD EPYC, Intel Xeon).", "single points in HSE06, DD-PBE0, HISS, with the search for lower states, in our DFT code, 3 runs (157 atoms): 35 to 51 s each on one H100.", "HSE06 relaxation and single point, in our DFT code, 2 runs (157 atoms): 20 to 31 s each on one H100.", "r²SCAN force constants by finite differences, in our DFT code, 3 runs (157 atoms): 257 to 998 s each on 8 vCPUs (AMD EPYC, Intel Xeon).", "HSE06 relaxation and single point, in our DFT code, 2 runs (156 to 157 atoms): 510 to 1,850 s each on 16 vCPUs (Intel Xeon, Intel Xeon 6975P-C).", "the molecule H₂ in each method, in our DFT code (2 atoms): 42 s on one H200.", "single points in HSE06, DD-PBE0, HISS, with the search for lower states, in our DFT code (156 atoms): 1,598 s on 16 vCPUs (Intel Xeon).", "single points in r²SCAN, HSE06, DD-PBE0, HISS, with the search for lower states, in our DFT code (156 atoms): 100 s on one H100.", "single points in HSE06, with the search for lower states, in our DFT code (156 atoms): 37 s on one H100."]}